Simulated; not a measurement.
{"formula": "Ni3ZnGa3", "space_group": "R-3m", "property": "electric field gradients and quadrupole couplings", "method": {"name": "r²SCAN", "program": "our DFT code", "known_error": "In our tests on 74 crystals, 83 quadrupole couplings of various elements lay typically 10% from the measured ones, and within 25% four times in five, though small ones can be far off."}, "notes": ["The gradients are for atoms at rest. Vzz is the tensor's principal value of largest size. A coupling is the size of eQVzz/h, for the isotope's tabulated quadrupole moment Q (Stone, IAEA, INDC(NDS)-0833, 2021).", "The gradient at Ni is less sure than the known error says. In our repeats of gradients over 0.3 × 10²¹ V/m² that passed our other checks, our DFT code's and VASP's sizes differed by over a quarter at 17 of 48 sites of Ni and 12 of 44 of Ir, against 4% of all others."], "caution": "Some of these results are doubtful; see the notes after them.", "structure": {"cell": {"a": 8.063, "c": 4.893}, "sites": [["Ni", "9d", 0.5, 0, 0.5], ["Zn", "3a", 0, 0, 0], ["Ga", "9e", 0.5, 0, 0]], "relaxed_in": "r²SCAN", "starting_structure": "a calculated one from the Alexandria database"}, "values": {"sites": {"Ni": {"Vzz_1e21_V_per_m2": 1.76, "asymmetry": 0.89, "isotope": "61Ni", "quadrupole_coupling_size_MHz": 6.91, "highest_NQR_line_MHz": 3.88}, "Zn": {"Vzz_1e21_V_per_m2": 6.22, "asymmetry": 0.0, "isotope": "67Zn", "quadrupole_coupling_size_MHz": 18.4, "highest_NQR_line_MHz": 5.51}, "Ga": {"Vzz_1e21_V_per_m2": 8.3, "asymmetry": 0.28, "Vzz_axis": "at 68° to its shortest bond (to Ni)", "isotope": "69Ga", "quadrupole_coupling_size_MHz": 34.3, "highest_NQR_line_MHz": 17.4}}}, "ground_state": {"method": "r²SCAN", "program": "our DFT code", "energy_above_hull_meV_per_atom": 84, "magnetic_order": "none"}, "notes_on_the_results": {"notes": ["By Löwdin's projections, Ga's p orbital along the axis of Vzz holds 0.75 electrons, and the two across it 0.90 each on average. These counts move charge from anions to cations, so they compare only between sites with like neighbours, and to about 0.03 electron. In our tests an imbalance of under 0.2 electron followed the gradient poorly.", "At Ni and Zn, a coarser mesh of k-points may change the gradient by up to a quarter, or by 0.04 × 10²¹ V/m² where it is small.", "Where the asymmetry is near 1, Vzz's sign and axis say little.", "The remaining notes are on the crystal's structure and ground state.", "The crystal lies 84 meV per atom above another structure of this formula, one from the Materials Project in space group Ia-3d."]}, "run_times": {"this_property": ["Our DFT code, r²SCAN single point with electric field gradients (7 atoms, 4,000 k-points): 18 s on 16 vCPUs (Intel Xeon).", "Our DFT code, r²SCAN single point with electric field gradients (7 atoms, 13×13×13 k-mesh): 42 s on 4 vCPUs (Intel Xeon).", "Our DFT code, r²SCAN single point (7 atoms, 10×10×10 k-mesh): 55 s on 4 vCPUs (Intel Xeon).", "Together these used 11 vCPU-minutes."]}}